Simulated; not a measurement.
{"defect": "a dangling bond on O, backed by two Hf", "passivant": "Cl in place of the O", "place": "1.2 Å into the amorphous HfO₂ from interface 1, monolayer WS₂ under amorphous HfO₂", "stack": "amorphous HfO₂ on monolayer WS₂", "series": ["one dangling bond's passivants (at H193, a dangling bond on O, backed by two Hf) in a stack of amorphous HfO₂ on monolayer WS₂, by the passivant", "Cl in place of the O on the dangling bonds in a stack of amorphous HfO₂ on monolayer WS₂"], "model": "The clean cell has 198 atoms and is 12.7 × 11.0 Å in the plane. It repeats 6 Å of monolayer WS₂ and 13 Å of amorphous HfO₂, with no vacuum. The periodic stack alternates unstrained monolayer WS₂ with amorphous HfO₂, whose outermost O atoms are 11 Å apart, across van der Waals gaps. One S atom has a weak bond of 2.9 Å to an exposed Hf. The oxide's faces have 2.9 hydroxyl groups per nm². The oxide was melted and quenched alone, between flat walls, on the learned potential NEP89, and then annealed on the learned potential PET-MAD, while a restraint kept the film from polarising along the normal. This one was chosen from 8 that r²SCAN+rVV10 relaxed, by their energies, gaps, built-in fields and odd coordinations. It was made with Mo, of which W then replaced all. r²SCAN+rVV10 aged it by keeping whichever of 294 local disturbances lowered it without ordering the glass further, and relaxed its atoms and its period. It is one model of many possible local structures.", "method": "Plane-wave PAW DFT in our DFT code, with waves that fade out about a cutoff of 510 eV and end at 561, the one k-point (¼, ¼, ¼) and 0.01 eV of Gaussian smearing. The meta-GGA r²SCAN and the screened hybrid HSE06 each relaxed all the atoms, at a fixed lattice. In this stack r²SCAN has rVV10 and HSE06 has D3(BJ), and the others have no dispersion. In the model that corrects for periodic images, the sheet has its bulk crystal's permittivities over one layer's spacing, and a further 0.6 Å of vacuum, with smoothed edges, parts it from the insulator on each side. That width was fitted to the far atoms' potentials in 58 charged states of such stacks with glasses, and in five with h-BN. The learned potential PET-MAD, which knows no charge, relaxed 9 starts of the bare defect and 11 with the passivant, and proposed their forms. Rough neutral single points, and then the relaxed states' orbitals, suggested which charges could be stable with the Fermi level between about -1.3 and 3.7 eV on HSE06's scale below. No charge past ±4 was tried, nor past ±2 in a cell that differs from the clean one only by an O atom or an added H. r²SCAN relaxed the likeliest forms, and any that were built by rule, with the charge +3, +2, 0 or −1 when bare and +4, +3, +1 or 0 with the passivant. HSE06 relaxed the lowest of them, and further starts. Each charge's lowest state was then solved again with a free spin and a search for lower electronic states. A charge counts only if it stays at the defect, and its periodic images are removed by this study's own solution of Komsa and Pasquarello's model for layered dielectrics. The single points are only of the charges that HSE06 holds. So small a cell can't show a shallow level. A layer's band edges are calculated apart, in the same functional on a k-mesh, and lined up by the potential at its inner atoms. They are the bulk material's, and lack a thin layer's confinement, though a monolayer's are those of the lone sheet. A crystal's have r²SCAN's shift from spin–orbit coupling, which nothing else has, and a glass's lie in the tails of its bands. No energy has vibrations or temperature.", "known_errors": "Against 10 measured activation energies of H₂'s reaction with dangling bonds and of the H's loss, with zero-point terms, HSE06 was 0.35 eV off on average (16% of their size). That missed our marks, but beat predicting no change between like cases. The others' mean misses were: HISS 0.36 eV (17%), r²SCAN 0.39 eV (18%). At the Si and Ge of a channel, its barriers counted from H₂ in the gas were on average 0.33 eV too low (21%), and its energies to free an H atom 0.48 eV too high (18%). Some of the measured barriers count from H₂ dissolved in the oxide, which could move that first error by 0.1 eV (6%) either way. Those are all in Si, SiGe, SiC or SiO₂, and no other material's, passivant's or step's energy was checked. r²SCAN's anharmonic X–H stretches were on average 2.6% from 12 measured ones, some of them on free surfaces. That failed our check, as it did no better between like cases than predicting no change. Against 10 measured levels of dangling bonds at Si and SiC under SiO₂, HSE06 was 0.58 eV off on average (28% of the gap). That failed our check, as it did no better between like cases than predicting no change. On Si its +1/0 levels were on average 0.31 eV too low (28%), and its 0/−1 levels 0.13 eV too high (12%). On SiC those of a C adatom over a second-layer C, which may not be the measured centre, were 2.01 eV too high (62%). Against 46 measured levels of main-group defects in bulk crystals, placed in the middle of such stacks' channels, HSE06 gave a value for 43, and was 0.13 eV off on average (7% of the gap). That missed our marks, but beat predicting no change between like cases. Against 24 measured levels of transition metals placed likewise, HSE06 was 0.18 eV off on average (13% of the gap). That passed our check. Against 9 measured levels in insulators, which are less surely assigned, HSE06 gave a value for 7, and was 0.54 eV off on average (8% of the insulator's calculated gap), mostly too low. That missed our marks, but beat predicting no change between like cases. Against 36 measured valence offsets at insulators, HSE06 was 0.73 eV off on average (36% of their size), mostly too low. That missed our marks, but beat predicting no change between like cases. HSE06's isotropic hyperfine couplings were a median of 22% from 9 measured ones. That missed our marks, but beat predicting no change between like cases. A 4×4 k-mesh moved r²SCAN's formation energies of seven defects by up to 0.03 eV (about 1%) in a stack on Si that is 12 Å wide, and a Si vacancy's by 0.18 eV (about 5%) in one of 11 Å. The search for forms had one round unless the method says two, and it can miss a lower one, above all in a glass. After one round, a harder search put some charge over 0.1 eV lower in r²SCAN in 18 of 70 random defects, by 0.55 eV on average (19% of those formation energies) and up to 1.3. After two, a third round did so in 8 of 50 others, by 0.47 eV on average (23% of those formation energies) and up to 1.0. A state with fewer than two unpaired electrons had our DFT code's light search for lower electronic states, and its standard one lowered none of 180 such states. In 139 defects, VASP's r²SCAN levels on the same structures differed by 0.02 eV on average (0.8% of the first layer's HSE06 gap). In 73 cases drawn at random, a wider search from another seed found a passivated form over 0.1 eV lower in r²SCAN for 21, by up to 3.44 eV (74% of its binding energy). In 69 cases, VASP's r²SCAN binding energy on the same structures differed by 0.03 eV on average (0.5%).", "notes": ["Bare: The defect may have further levels in its own layer's wider gap, since a charge whose orbital lies in the bands of monolayer WS₂ can't be kept on it here.", "Bare: A level within about 1 eV of an edge of amorphous HfO₂ may be that of a carrier which the glass traps by itself, beside the defect.", "Bare: At a level outside the gap of monolayer WS₂, one of the two charges would in time give its carrier to those bands. It stays at the defect here, since this thin cell's gap is wider or its own atoms hold it.", "With the passivant: Other charges were tried only in r²SCAN, which gave none that HSE06 took up. This cell can't show a shallow level.", "With the passivant: The defect may have further levels in its own layer's wider gap, since a charge whose orbital lies in the bands of monolayer WS₂ can't be kept on it here."], "conventions": "Edges, levels and orbitals count from each functional's own valence edge of monolayer WS₂, where that layer comes nearest to the bare defect. A built-in field makes that edge vary with depth, which moves any energy that changes the charge. A binding energy is what it takes to remove the passivant, and a reaction energy is negative where passivation gives energy off. An energy at an edge or at mid-gap has the Fermi level there in monolayer WS₂, and each defect in its lowest held charge. Atoms keep their numbers in the clean stack, added ones follow those, and z runs across the layers. Each near atom is at its periodic image nearest the defect, so a bond may cross the cell's edge. An IAO charge is an atom's charge in our DFT code's intrinsic atomic orbitals.", "band_edges_eV": {"HSE06": {"monolayer WS₂": {"valence": 0.0, "conduction": 2.07}, "amorphous HfO₂": {"valence": -1.27, "conduction": 4.29}}, "HISS": {"monolayer WS₂": {"valence": 0.0, "conduction": 2.15}, "amorphous HfO₂": {"valence": -1.72, "conduction": 4.64}}, "TASK": {"monolayer WS₂": {"valence": 0.0, "conduction": 1.78}, "amorphous HfO₂": {"valence": -0.73, "conduction": 4.59}}, "r²SCAN": {"monolayer WS₂": {"valence": 0.0, "conduction": 1.71}, "amorphous HfO₂": {"valence": -0.79, "conduction": 3.63}}}, "reaction_energy_at_mid-gap_eV": {"exchanging atoms with Cl₂ molecules and O₂ molecules": {"HSE06": 0.14, "HISS": 0.42, "r²SCAN": 0.53}}, "effect on the gap of monolayer WS₂": {"bare, it has the charge −1 across the gap, as a fixed charge or an ionised acceptor; with the passivant, it is neutral across the gap": ["HSE06", "HISS", "r²SCAN"]}, "lowest_held_charges_as_the_Fermi_level_rises_through_that_gap": {"bare": {"HSE06": ["−1"], "HISS": ["−1"], "TASK": ["−1"], "r²SCAN": ["−1"]}, "passivated": {"HSE06": ["0"], "HISS": ["0"], "r²SCAN": ["0"]}}, "charge_transition_levels_eV": {"bare": {"+1/0, which are never the lowest together in HSE06": {"HSE06": 0.07, "HISS": 0.14, "TASK": -0.42}, "+1/−1": {"HSE06": -0.15, "HISS": -0.07, "TASK": -0.53}, "0/−1, which are never the lowest together in HSE06": {"HSE06": -0.38, "HISS": -0.27, "TASK": -0.63}}, "passivated": "No deep level was found."}, "agreement_of_the_functionals": {"all_give_the_reaction_with_the_elements_one_sign": true, "all_give_one_effect_on_the_gap": true}, "bare_at_mid-gap_in_HSE06": [{"charge": "−1", "net_spin_moment_mu_B": 0, "atoms": [{"atom": "O162", "bonds_angstrom": {"Hf74": 1.94, "Hf89": 1.992}, "bond_angles_degrees": [109.9], "iao_charge": -0.76, "iao_charge_in_the_clean_stack": -0.78}], "new_bonds_angstrom": {"Hf52–O143": 2.12, "Hf58–O159": 2.49}, "largest_move_of_a_host_atom_angstrom": {"within 5 Å": 0.46, "beyond": 0.39}, "included_correction_for_periodic_images_eV": 0.05}], "passivated_in_HSE06": [{"charge": "0", "net_spin_moment_mu_B": 0, "atoms": [{"atom": "Cl199", "bonds_angstrom": {"Hf89": 2.511, "Hf74": 2.59}, "bond_angles_degrees": [91.6], "iao_charge": -0.33}], "new_bonds_angstrom": {"Hf74–Cl199": 2.59, "Hf89–Cl199": 2.51}, "largest_move_of_a_host_atom_angstrom": {"within 5 Å": 0.26, "beyond": 0.24}, "included_correction_for_periodic_images_eV": 0.0, "near_atoms_angstrom": {"Cl199": [0.0, 0.0, 0.0], "Hf89": [0.8, 1.87, 1.48], "Hf74": [0.91, -1.78, 1.64], "O98": [2.01, 0.01, 2.04], "S43": [-1.3, -0.78, -2.51], "O161": [-1.14, 1.3, 2.47], "O99": [-0.85, -2.61, 1.43], "S15": [0.32, 1.97, -2.47], "O127": [0.05, 3.18, 0.27], "S13": [1.91, -0.77, -2.47], "O144": [0.34, -1.04, 3.5], "O190": [2.72, 2.26, 0.99], "O139": [2.39, -2.81, 0.66], "H192": [-2.81, 2.48, -0.32], "O167": [-2.77, -1.15, 2.48], "O137": [-2.7, 3.16, 0.35], "S46": [-2.84, 1.95, -2.47]}}], "charges_tried_and_not_held_with_the_passivant": {"r²SCAN": {"+4": "a hole lay in the stack's own filled states, wholly or in part", "+3": "a hole lay in the stack's own filled states, wholly or in part", "+1": "a hole lay in the stack's own filled states, wholly or in part"}}, "run_times": ["r²SCAN relaxation in our DFT code, 8 runs (197 to 198 atoms): 143 to 1,035 s each on 16 vCPUs (AMD EPYC, Intel Xeon).", "search of the defect's forms with the learned potential PET-MAD, 2 runs (197 atoms): 135 to 163 s each on 16 vCPUs (AMD EPYC, Intel Xeon).", "r²SCAN single point with a search for lower states in our DFT code, 2 runs (197 to 198 atoms): 217 to 263 s each on 16 vCPUs (AMD EPYC).", "r²SCAN rough single points on the proposed forms in our DFT code, 3 runs (197 atoms): 52 to 218 s each on 16 vCPUs (AMD EPYC, AMD EPYC 9755).", "HSE06 relaxation in our DFT code, 2 runs (197 to 198 atoms): 1,190 to 1,967 s each on 16 vCPUs (AMD EPYC, Intel Xeon).", "HSE06 single point with a search for lower states in our DFT code, 4 runs (197 to 198 atoms): 51 to 57 s each on one H200.", "HSE06 relaxation in our DFT code, 2 runs (197 atoms): 43 to 68 s each on one H200.", "HISS single point with a search for lower states in our DFT code, 3 runs (197 atoms): 71 to 129 s each on one H200.", "HISS single point with a search for lower states in our DFT code, 2 runs (197 to 198 atoms): 76 to 91 s each on one H100.", "TASK single point with a search for lower states in our DFT code, 4 runs (197 to 198 atoms): 383 to 974 s each on 16 vCPUs (AMD EPYC, Intel Xeon).", "r²SCAN relaxation in our DFT code, 5 runs (197 atoms): 14 to 40 s each on one H100.", "r²SCAN single point with a search for lower states in our DFT code (197 atoms): 17 s on one H100.", "HSE06 relaxation in our DFT code (197 atoms): 32 s on one H100.", "HSE06 single point with a search for lower states in our DFT code (197 atoms): 56 s on one H100."]}